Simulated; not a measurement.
{"material": "amorphous Si₉₄B₆ oxide", "nominal_atomic_percent": {"B": 2.02, "O": 66.33, "Si": 31.65}, "how_its_cells_were_made": "The learned potential PET-MAD-S 1.6 cooled 6 melts of about 101 atoms (starting temperature 4500 K) at 120 K/ps, with its pressure corrected to DFT's, to 45% of their starting temperature, and then to 300 K in a few ps. VASP, in r²SCAN+rVV10 without spin, then relaxed each glass's atoms and volume at 0 K. Springs kept the hot anions from pairing. So fast a quench leaves more disorder than a real glass has, and the composition may really crystallise or unmix.", "cells": 6, "density": {"method": "The volume that VASP's r²SCAN+rVV10 gave after the learned potential's quench.", "known_error": "It was 4% from the measured density (root mean square) in 45 oxide glasses and dense films.", "g_per_cm3": 2.21}, "thermal_conductivity": {"method": "Calculated by the harmonic theory of Allen and Feldman, in r²SCAN+rVV10 without spin, by our plane-wave PAW DFT code. That relaxed each cell's atoms again at its volume, to 0.003 eV/Å, and found its force constants by perturbation theory, at 500 eV and Γ. They were interpolated to 4×4×4 wavevectors, with the long-ranged forces of the Born charges. A mode's diffusivity sums its couplings to the others by the heat flux, and we gave that sum's delta function a Gaussian's standard deviation of 1.5 meV, which is four spacings of the lower half of the modes. The modes have Bose–Einstein statistics, and the structure is frozen at every temperature. Anharmonicity, the long free paths of sound waves, any electrons' heat and a film's interfaces are left out.", "known_error": "It usually reads low, and it failed its check on films. For about 55 bulk oxide glasses at room temperature, it gave a median 0.8 of the measured value, and 0.65 to 1.1 for eight in ten. About a quarter of those were measured as diffusivities, which we multiplied by our own heat capacities. For 19 oxide and nitride films the median was 0.8 too, but that range was 0.5 to 1.6, and it predicted the changes between one laboratory's films no better than assuming none. In–Zn and In–Ga–Zn oxides read 0.45 to 0.75, and no oxide of Hf or Zr could be checked. Other temperatures are nearly unchecked, and the cold values can be much lower still, as Si₃N₄'s was at 100 K.", "numerical_tests": "In tests on three to fourteen oxide cells each, other k-points, a higher cutoff or HSE06 moved the value at 300 K by under 2%. Twice the atoms moved Al₂O₃'s by 2%, and SiO₂'s by −1 ± 8%. VASP's force constants, with our own sum, agreed within 3% in two cells.", "at_300_k_w_per_m_k": 0.947, "its_standard_error_over_the_cells": 0.04, "by_cell_at_300_k_w_per_m_k": {"1": 0.876, "2": 1.04, "3": 0.95, "4": 0.846, "5": 0.913, "6": 1.06}, "thermal_diffusivity_at_300_k_mm2_per_s": 0.581, "by_temperature_w_per_m_k": {"100 K": 0.473, "150 K": 0.656, "200 K": 0.784, "250 K": 0.877, "300 K": 0.947, "400 K": 1.04, "500 K": 1.11, "600 K": 1.15}}, "minimum_thermal_conductivity": {"method": "Cahill and Pohl's formula, for comparison, with the speeds of sound from Voigt's averages of VASP's r²SCAN+rVV10 elastic constants. For those a learned potential proposed how the ions follow a strain.", "known_error": "For about 75 oxides and nitrides, the value at 300 K was a median 1.0 times the measured one, and 0.7 to 1.6 for eight in ten. Such cells' Young's moduli average about a fifth under the measured ones, so the speeds are probably a tenth low.", "longitudinal_and_transverse_speeds_km_per_s": [5.78, 3.41], "at_300_k_w_per_m_k": 1.0, "at_high_temperature_w_per_m_k": 1.2}, "thermodynamics": {"method": "Our harmonic sums over the same r²SCAN+rVV10 modes of our DFT code, at constant volume.", "known_error": "They weren't checked against measurements. They leave out anharmonicity, expansion, the glass transition and the configurational entropy.", "heat_capacity_j_per_g_k": {"100 K": 0.261, "150 K": 0.41, "200 K": 0.537, "250 K": 0.645, "300 K": 0.737, "400 K": 0.88, "500 K": 0.978, "600 K": 1.05}, "vibrational_entropy_at_300_k_j_per_k_and_mole_of_atoms": 13.9, "zero_point_energy_mev_per_atom": 106.0}, "vibrations": {"method": "Our sums over the same harmonic r²SCAN+rVV10 modes and Allen–Feldman diffusivities of our DFT code, with the cells pooled. A participation ratio is 1 where all atoms share a mode's energy equally.", "known_error": "They weren't checked against measurements. In four cells of various glasses, VASP's wavenumbers agreed within about 5 cm⁻¹ (root mean square). So small a cell describes the lowest band poorly, and overstates a localised mode's participation ratio.", "columns": ["per cent of the modes", "their mean diffusivity in mm²/s", "per cent of the conductivity at 300 K", "their mean participation ratio at Γ", "per cent of the infrared intensity at Γ, by the Born charges of every cell"], "by_wavenumber_per_cm": {"0 to 100": [6.4, 0.996, 18.6, 0.5, 0.0], "100 to 200": [10.6, 0.904, 27.1, 0.52, 0.1], "200 to 300": [11.3, 0.669, 19.9, 0.48, 0.5], "300 to 400": [13.1, 0.505, 15.6, 0.49, 3.1], "400 to 500": [11.8, 0.33, 8.0, 0.45, 10.6], "500 to 600": [4.7, 0.338, 2.7, 0.43, 2.2], "600 to 700": [5.2, 0.393, 2.9, 0.34, 1.9], "700 to 800": [6.3, 0.343, 2.4, 0.29, 3.3], "800 to 900": [7.1, 0.182, 1.2, 0.24, 6.1], "900 to 1000": [4.4, 0.052, 0.1, 0.1, 11.3], "1000 to 1100": [7.9, 0.167, 0.6, 0.19, 40.0], "1100 to 1200": [7.1, 0.263, 0.7, 0.22, 13.0], "1200 to 1300": [2.8, 0.209, 0.2, 0.13, 2.7], "1300 to 1400": [0.7, 0.076, 0.0, 0.03, 2.7], "1400 to 1500": [0.7, 0.082, 0.0, 0.03, 2.4]}}, "dielectric_response": {"method": "Perturbation theory in r²SCAN+rVV10 by our DFT code, on a shifted 2×2×2 mesh, with the ions' part from the harmonic modes at Γ. One soft mode can dominate that part in a cell, so these are medians over every cell.", "known_error": "These weren't themselves checked against measurements. In 356 oxide cells both constants were a median 2% above those of a method in VASP, whose static constant erred by about 25% against measured oxides. That one was 1.6 to 1.8 times too high for five of nine films with much La or Zr, and only 0.4 to 0.6 of the four highest measured constants, those of Nb₂O₅, SrTa₂O₆, LaLuO₃ and a bismuth borate.", "electronic_dielectric_constant": 2.14, "static_dielectric_constant": 3.75, "mean_born_charges_e": {"B": 2.21, "O": -1.6, "Si": 3.2}}, "run_times": ["r²SCAN+rVV10 relaxation, perturbation theory with a field and Allen–Feldman sums in our DFT code, 6 runs (101 atoms): 395 to 493 s each on 16 vCPUs (AMD EPYC)."]}